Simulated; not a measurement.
{"formula": "BaPr2FeS5", "space_group": "I4/mcm", "property": "refractive index and optical absorption", "method": {"name": "r²SCAN by independent particles, moved to HSE06's gap, without excitons, local fields, phonons or spin–orbit coupling", "program": "our DFT code", "known_error": "We have no test on magnets or with 4f electrons held in the core, and in our tests on 54 other crystals with direct gaps over 1.2 eV, it missed the refractive index measured below the gap by 3% on average."}, "notes": ["HSE06 can open a false gap in a magnetic chalcogenide, pnictide or intermetallic compound of V, Cr, Fe, Co or Ni that is really a metal, or make a real gap far too wide: in one of our tests three times the measured one.", "The onsets share the error of HSE06's gap. In our tests on 44 magnetic insulators of 3d metals, HSE06 missed the measured gap, mostly an edge of absorption, by 0.7 eV on average, and was usually too wide.", "The remaining notes are on the crystal's structure and ground state.", "Pr is calculated as trivalent, with its 4f electrons held in the core, so their moment and levels are left out. Its PAW file is pslibrary's, regenerated with an added f projector that was set by agreement with VASP.", "r²SCAN can choose the wrong magnetic order, or give one to a crystal that really has none."], "caution": "Some of these results are doubtful; see the notes after them.", "values": {"refractive_index_at_long_wavelengths": 2.91, "electronic_permittivity": 8.75, "refractive_index_at_589_nm": 2.66, "refractive_index_at_589_nm_by_polarisation": {"across c": 2.35, "along c": 3.29}, "birefringence_at_long_wavelengths": 1.129, "birefringence_at_589_nm": 1.35, "abbe_number": null, "onset_of_direct_absorption_at_1_per_μm_eV": 1.76, "onset_above_band_gap_eV": 0.12, "onset_of_direct_absorption_at_10_per_μm_eV": 1.78, "direct_absorption_at_589_nm_per_μm": 48, "efficiency_of_an_ideal_solar_cell_0.5_μm_thick_by_direct_absorption_percent": 25.6}, "structure": {"cell": {"a": 7.943, "c": 13.522}, "sites": [["Ba", "4a", 0, 0, 0.25], ["Pr", "8h", 0.1618, 0.6618, 0], ["Fe", "4b", 0, 0.5, 0.25], ["S", "4c", 0, 0, 0], ["S", "16l", 0.1484, 0.6484, 0.3633]], "relaxed_in": "r²SCAN", "starting_structure": "a calculated one from the Materials Project"}, "ground_state": {"method": "r²SCAN", "program": "our DFT code", "energy_above_hull_meV_per_atom": 11, "magnetic_order_without_4f_moments": "antiferromagnetic"}, "notes_on_the_results": {"notes": ["Every transition is moved up by 1.53 eV, which makes the least direct gap 1.76 eV, as in HSE06. The band gap in HSE06 is 1.65 eV, and without phonons nothing is absorbed between the two. The spectrum's run in our DFT code moved the transitions up by 1.37 eV, and our own script moved them from there to HSE06's direct gap, keeping their dipoles and finding the change in ε₁ by the Kramers–Kronig relation.", "The transition across r²SCAN's least direct gap is weak: its Kane energy 2|p|²/m is 0.08 eV, as a mean over polarisations (0.00 across c and 0.24 along c). The first transition at that point whose mean Kane energy is 1 eV or more lies 2.68 eV higher. But absorption is strong just above that gap, so the transition across the least direct gap doesn't describe the edge.", "Some polarisation reaches 1 per μm at 1.76 eV, and at 2.32 eV all of them do, a spread of 0.56 eV. By axis, it is first reached at 1.83 eV across c and 1.76 eV along c.", "Up to 9 eV, the mean ε₂, smoothed, has peaks of 18 at 2.0 eV, 1.8 at 2.8 eV and 9.2 at 6.9 eV.", "Light of 589 nm lies above the direct gap, so the index there is the real part of a complex one, which we haven't tested and which can change fast with the wavelength. The mean index doesn't rise from 656 nm to 486, where it is 4.37 and 1.91, so it has no Abbe number.", "The mean indices, the absorption, its onsets and the efficiency are from n and k averaged over the three principal polarisations, whose permittivities are the eigenvalues of the complex tensor. The electronic permittivity is the mean of those eigenvalues in the static limit, and so needn't be the mean index squared. At 589 nm the three polarisations have indices of 1.94, 2.73 and 3.29, and coefficients 4πk/λ of 12, 0.38 and 132 per μm. The calculated state has less symmetry than the space group, so the principal polarisations aren't those that the space group singles out, and this spectrum is that of one domain. A figure across c is from ε averaged over that plane. The onsets that are given for single polarisations are for linear ones, which needn't be these. Where the polarisations differ much, a real film or powder can be far from their mean, depending on its grains' size and orientation. Strong transitions at lower photon energies push at least one polarisation's ε₁ near or below zero there. Local fields and those transitions' lifetimes would move and weaken that resonance, so the values at this wavelength are only rough.", "Sunlight (AM1.5G) offers 24.2 mA/cm² above the band gap of 1.65 eV, of which a film 500 nm thick on a mirror, with no reflection at its front, absorbs 20.7 by direct transitions. With only the radiative loss of a perfect absorber with that gap, a film's efficiency would be 25.6%. That is as uncertain as the absorption near the edge.", "The shift exceeds the gap that it corrects, so the strength of the absorption near the edge is uncertain. Where that absorption is strong, the index is uncertain too, even at long wavelengths. In a magnet one shift for all transitions is crude, and those within an ion's own shell, which colour many such crystals, are missing. The 4f electrons of Pr are held in the core, so every transition from or to them is missing, and the real crystal can absorb light below these onsets.", "The order of its spins splits polarisations that the given structure makes alike, so the spread of the onsets is unsure, and the birefringence may owe something to that order.", "The HSE06 gap to which the spectrum is moved is itself unsure. Another state of the electrons lies only 1.3 meV per atom above the one that is taken, and has a gap of about 1.5 eV, so the shift hangs on a very small difference in energy.", "The remaining notes are on the crystal's structure and ground state.", "Calculated moments can open a gap as narrow as this crystal's in one that is really a metal, as r²SCAN's do in TaSe₂, though a real gap may also be wider."]}, "run_times": {"this_property": ["Our DFT code, HSE06 single point with band energies, 2 runs (36 atoms, 8 k-points, bands at 3 k-points, spin-polarised): 17 to 24 min each on 32 vCPUs.", "Our DFT code, PBEsol+U single point, 3 runs (36 atoms, 4 k-points, spin-polarised): 20 to 67 s each on 16 vCPUs (Intel Xeon), summing to 2.5 min.", "Our DFT code, PBEsol+U search for the lowest filling of the orbitals (36 atoms, 4 k-points, spin-polarised, light settings): 5.4 min on 16 vCPUs (Intel Xeon).", "Our DFT code, r²SCAN single point with independent-particle optics, 2 runs (36 atoms, 128 k-points, spin-polarised): 2.4 min (1 k-point for the optics, 125 empty bands) and 92 min (237 empty bands) on 16 vCPUs (AMD EPYC).", "Together these used 49 vCPU-hours.", "Of these, the runs added for an absorption spectrum (methods run: r²SCAN) used 25 vCPU-hours.", "A calculation may also rest on runs that weren't added for it."]}}